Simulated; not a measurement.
{"formula": "BaS", "space_group": "Fm-3m", "property": "relaxed structure and ground state", "method": {"name": "RPBE", "program": "dft", "in_general": "The crystal is relaxed with density functional theory in a plane-wave PAW code, using RPBE, a GGA functional, with spin. DFT starts from a learned potential's guess (PET-MAD or PET-OMat) where that lies near the starting structure, and from the starting structure too where the guess goes far. A few collinear magnetic orders are tried wherever a moment survives, and the relaxation keeps the starting symmetry unless such an order lowers it. All this is at 0 K, for perfectly ordered crystals, without zero-point energy, spin–orbit coupling, a Hubbard U or long-range dispersion forces."}, "values": {"volume_Å3_per_atom": 34.53, "density_g_per_cm3": 4.07, "formation_energy_eV_per_atom": -2.07, "band_gap_eV": 2.43, "least_direct_gap_eV": 2.56, "magnetic_order": "none"}, "structure": {"cell": {"a": 6.513}, "sites": [["Ba", "4a", 0, 0, 0], ["S", "4b", 0.5, 0.5, 0.5]], "relaxed_in": "RPBE", "starting_structure": "a measured one from the Crystallography Open Database", "before_relaxation": {"space_group": "Fm-3m", "cell": {"a": 6.388}, "sites": [["Ba", "4a", 0, 0, 0], ["S", "4b", 0.5, 0.5, 0.5]]}}, "measured": ["Measured at an unlisted temperature: a = 6.388 Å (Wyckoff, Crystal Structures, volume 1, 1963; COD 9008600). The relaxed volume is 6.0% larger."], "notes_on_the_results": {"notes": ["Relaxed BaS: space group Fm-3m, 2 atoms in the primitive cell, 34.53 Å³ per atom, 4.07 g/cm³", "Neighbours: Ba has 6 S at 3.26 Å [BaS₆ octahedron]. S has 6 Ba at 3.26 Å.", "Formation energy: −2.070 eV per atom, from bcc Ba (space group Im-3m) and orthorhombic S₈ (space group Fddd).", "Magnetism: no moments survive from a start with parallel spins.", "Band gap (RPBE): 2.43 eV, indirect, from Γ to X. The least direct gap is 2.56 eV, at X."]}, "run_times": {"this_calculation": ["RPBE single point, 2 runs (2 atoms): 1 s (8×8×8 k-mesh) and 3 s (5×5×5 k-mesh, spin-polarised) on 4 vCPUs (Intel Xeon).", "RPBE relaxation (2 atoms, 5×5×5 k-mesh, 4 steps): 5 s on 4 vCPUs (Intel Xeon).", "RPBE single point with band energies, 3 runs (2 atoms, 5×5×5 k-mesh): from 1 s (bands at 12 k-points) to 3 s (bands at 47 k-points) on 4 vCPUs (Intel Xeon), summing to 6 s.", "Together these used 60 vCPU-seconds."]}}